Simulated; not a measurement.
{"title": "Se in place of As, by its depth in GaAs(001)-c(4×4)β", "sort": "surface segregation", "process": "epitaxy on GaAs from the vapour, or its doping, pretreatment or contamination", "equation": "Se (deep) + As (shallow) → Se (shallow) + As (deep)", "surface": "GaAs(001)-c(4×4)β: blocks of three As dimers on a whole layer of As. It is clean.", "series": [{"series": "surface segregation, as the dopant changes (its sublattice: anion sites; crystal: GaAs; face: (001)-c(4×4)β; cover: none)", "what_changes": "the dopant", "here": "Se"}, {"series": "surface segregation, as the face changes (dopant: Se; its sublattice: anion sites; crystal: GaAs; cover: none)", "what_changes": "the face", "here": "(001)-c(4×4)β"}], "method": {"slab": "The slab has 14 atomic layers, and was built at the bulk's r²SCAN+rVV10 lattice constants. Its lowest two layers are held, as is the underside's ending of H on three dangling bonds in four. The top's reconstruction and cover were chosen, and weren't tested against others. The dopant was relaxed from the lattice's sites, and from those with four neighbours in the lattice also with one bond stretched. No other form, such as an interstitial, was searched for. For this record DFT relaxed all but the 28 held atoms of the slab's 122 (Ga₄₈As₆₁H₁₂Se), in a periodic cell of 11.30 by 11.30 Å at 90° (1.28 nm²) that is 32.5 Å high.", "dft": "Plane-wave PAW DFT in our DFT code, with a cutoff of 510 eV (around which the plane waves fade out), a 2×2 mesh of k-points shifted from Γ by 0.5 and 0.5 of a step, Gaussian smearing of 0.02 eV and a dipole correction. Structures were converged on r²SCAN+rVV10's own forces, to 0.03 eV/Å unless a doubt says otherwise, by our optimiser, in which a learned potential only chooses the next point. Each energy is then a single point with a search for lower electronic states, magnetic ones included. The values in HSE06-D3(BJ), rev-vdW-DF2 and RPBE are such single points on r²SCAN+rVV10's structures, and not those methods' own minima or saddles. RPBE has no dispersion term, so can put a state that dispersion binds, as it does a large adsorbed molecule, far too high.", "search": "Each slab was relaxed by DFT from the built lattice, with no search for rebuilt forms, so a lower form may exist.", "warnings": "The optimiser's points go through the program's interface for dynamics, which can warn of a trajectory's energy whenever the search jumps to an unrelated structure. A real change of electronic state at a given structure shows against its single point, and is then listed as a doubt."}, "known_errors": ["This sort of step missed our check against measurements. Against 6 measured segregation enthalpies on Si(001) and Ge(001), r²SCAN+rVV10 was off by 0.29 eV on average (53% of their mean size), and too low in 4. On the same structures the error was 0.30 eV (53%) in HSE06-D3(BJ), 0.26 eV (47%) in rev-vdW-DF2, 0.28 eV (51%) in RPBE. Of 9 differences over 0.3 eV between those cases, r²SCAN+rVV10 had the right sign in 8, and was off by 0.39 eV (72%) on average. The references are all one laboratory's, from growth that may not have reached equilibrium, and no compound was checked.", "On our structures, mostly of non-metals, VASP's single points repeated 133 of r²SCAN+rVV10's barriers to 0.008 eV on average (1% of their mean size), and 159 reaction energies to 0.012 eV (1%). A finer k-mesh moved such values by under 0.01 eV on average (under 1%), and by 0.17 eV at most.", "Segregation energies can depend more on the k-mesh than that average, where the dopant gives a carrier. A dopant can also give its carrier to the surface's own states, and its energy then needn't have levelled off by the deep reference's layer.", "Energies are electronic ones, extrapolated to no smearing, with no zero-point, thermal or entropy terms and no spin–orbit coupling. They hold for this slab and coverage, and the slab's size wasn't varied for this case."], "doubts": ["Some of these results are doubtful; see the notes after them."], "values": [{"quantity": "segregation energy to the top atomic layer", "definition": "The neutral slab's energy with the Se atom there, less that with it in the eighth atomic layer, so it's negative where the shallower site is favoured. There is one Se atom to 128 Å² of the face, so neither state is the dilute bulk's. Where a layer has several such sites, the lowest counts. A state whose carrier was spread out was also relaxed from the structure and moments of one in which it's trapped.", "eV": {"r²SCAN+rVV10": -0.08, "HSE06-D3(BJ)": -0.12, "rev-vdW-DF2": -0.01, "RPBE": 0.03}, "agreement": "The slab's 3 methods with dispersion agree on the sign, and span 0.11 eV."}, {"quantity": "segregation energy to the second atomic layer (a fourfold site next to two anions)", "definition": "As for the value before, at this site.", "eV": {"r²SCAN+rVV10": -0.29, "HSE06-D3(BJ)": -0.39, "rev-vdW-DF2": -0.06, "RPBE": -0.1}, "agreement": "The slab's 3 methods with dispersion agree on the sign, and span 0.33 eV, or 114% of r²SCAN+rVV10's value. RPBE, without dispersion, has the same sign as r²SCAN+rVV10."}, {"quantity": "segregation energy to the second atomic layer (a threefold site next to one anion)", "definition": "As for the value before, at this site.", "eV": {"r²SCAN+rVV10": -0.86, "HSE06-D3(BJ)": -0.98, "rev-vdW-DF2": -0.55, "RPBE": -0.6}, "agreement": "The slab's 3 methods with dispersion agree on the sign, and span 0.43 eV, or 50% of r²SCAN+rVV10's value. RPBE, without dispersion, has the same sign as r²SCAN+rVV10."}, {"quantity": "segregation energy to the fourth atomic layer", "definition": "As for the value before, at this site.", "eV": {"r²SCAN+rVV10": -0.51, "HSE06-D3(BJ)": -0.56, "rev-vdW-DF2": -0.46, "RPBE": -0.46}, "agreement": "The slab's 3 methods with dispersion agree on the sign, and span 0.10 eV, or 20% of r²SCAN+rVV10's value. RPBE, without dispersion, has the same sign as r²SCAN+rVV10."}, {"quantity": "segregation energy to the sixth atomic layer", "definition": "As for the value before, at this site.", "eV": {"r²SCAN+rVV10": -0.15, "HSE06-D3(BJ)": -0.17, "rev-vdW-DF2": -0.13, "RPBE": -0.14}, "agreement": "The slab's 3 methods with dispersion agree on the sign, and span 0.04 eV, or 27% of r²SCAN+rVV10's value. RPBE, without dispersion, has the same sign as r²SCAN+rVV10."}], "notes": ["In HSE06-D3(BJ) the total moment of 4 of the states doesn't fit the number of electrons, since levels are partly filled over the k-points. A state with a gap may lie lower in that method."], "states": {"about": "All of these are r²SCAN+rVV10's, unless a key names another method. An atom's number is its place in the cell, and a bonded neighbour is any atom within about 1.3 times the sum of the covalent radii, which at a saddle can be a mere contact. Bader's charges are left out where their basins were doubtful, and on a slab with covalent bonds between like atoms, where their signs can mislead. Löwdin's are on another scale, and are too positive by the electrons that their orbitals miss, as their mean shows. Atoms' moments are Hirshfeld's. A slab's gap and edges are those of the whole thin slab at its k-points, surface states and underside included, so they aren't the material's own. Those points omit Γ, so they can overstate even the slab's gap, and serve only to compare states. The dipole is the whole cell's, and is positive where its positive end is on top.", "each": [{"state": "Se in the top atomic layer", "formula": "Ga₄₈As₆₁H₁₂Se", "forms_relaxed_by_dft": 3, "bonded_neighbours_Å": {"Se2": "As8 2.54, As3 2.56, As10 2.58"}, "loewdin_charges_e": {"Se2": 0.03, "mean of all atoms": 0.03}, "gap_eV": {"r²SCAN+rVV10": 0.0, "HSE06-D3(BJ)": 0.0}, "dipole_e_Å": -0.39, "positions_Å": "Se2 8.97 3.24 25.05; As3 10.69 5.13 25.24; As8 10.20 1.21 24.15; As10 6.97 4.37 23.86"}, {"state": "Se in the second atomic layer (a fourfold site next to two anions)", "formula": "Ga₄₈As₆₁H₁₂Se", "forms_relaxed_by_dft": 2, "bonded_neighbours_Å": {"Se10": "Ga20 2.45, Ga18 2.59, As2 2.48"}, "loewdin_charges_e": {"Se10": 0.0, "mean of all atoms": 0.03}, "moments_muB": {"cell": 1.0, "As4": 0.55, "Se10": 0.11}, "gap_eV": {"r²SCAN+rVV10": 0.7, "HSE06-D3(BJ)": 1.09}, "band_edges_from_the_vacuum_eV": {"r²SCAN+rVV10": {"highest_filled": -5.29, "lowest_empty": -4.59}, "HSE06-D3(BJ)": {"highest_filled": -5.49, "lowest_empty": -4.4}}, "dipole_e_Å": -0.41, "positions_Å": "As2 8.84 3.25 25.20; Se10 7.03 4.21 23.80; Ga18 5.53 2.52 22.55; Ga20 8.39 5.57 22.27"}, {"state": "Se in the second atomic layer (a threefold site next to one anion)", "formula": "Ga₄₈As₆₁H₁₂Se", "forms_relaxed_by_dft": 1, "bonded_neighbours_Å": {"Se7": "Ga18 2.39, Ga15 2.44"}, "loewdin_charges_e": {"Se7": -0.16, "mean of all atoms": 0.03}, "moments_muB": {"cell": 1.0, "As1": 0.49, "Se7": 0.17}, "gap_eV": {"r²SCAN+rVV10": 0.62, "HSE06-D3(BJ)": 0.98}, "band_edges_from_the_vacuum_eV": {"r²SCAN+rVV10": {"highest_filled": -5.01, "lowest_empty": -4.39}, "HSE06-D3(BJ)": {"highest_filled": -5.18, "lowest_empty": -4.2}}, "dipole_e_Å": -0.44, "positions_Å": "Se7 4.14 1.37 24.02; Ga15 2.78 -0.07 22.60; Ga18 5.48 2.68 22.54"}, {"state": "Se in the fourth atomic layer", "formula": "Ga₄₈As₆₁H₁₂Se", "forms_relaxed_by_dft": 11, "bonded_neighbours_Å": {"Se23": "Ga31 2.50, Ga33 2.50, Ga15 2.56, Ga17 2.56"}, "loewdin_charges_e": {"Se23": 0.01, "mean of all atoms": 0.03}, "gap_eV": {"r²SCAN+rVV10": 0.0, "HSE06-D3(BJ)": 0.0}, "dipole_e_Å": -0.59, "positions_Å": "Ga15 2.78 -0.07 22.62; Ga17 -0.07 2.78 22.61; Se23 1.36 1.36 21.03; Ga31 -0.14 -0.13 19.69; Ga33 2.85 2.85 19.69"}, {"state": "Se in the sixth atomic layer", "formula": "Ga₄₈As₆₁H₁₂Se", "forms_relaxed_by_dft": 5, "bonded_neighbours_Å": {"Se39": "Ga50 2.52, Ga47 2.55, Ga32 2.56, Ga33 2.58"}, "loewdin_charges_e": {"Se39": 0.01, "mean of all atoms": 0.03}, "gap_eV": {"r²SCAN+rVV10": 0.0, "HSE06-D3(BJ)": 0.0}, "dipole_e_Å": -0.8, "positions_Å": "Ga32 5.66 -0.08 19.78; Ga33 2.73 2.86 19.81; Se39 4.20 1.39 18.28; Ga47 2.70 -0.12 16.86; Ga50 5.66 2.82 16.80"}, {"state": "Se in the eighth atomic layer", "formula": "Ga₄₈As₆₁H₁₂Se", "forms_relaxed_by_dft": 11, "bonded_neighbours_Å": {"Se57": "Ga68 2.53, Ga65 2.54, Ga51 2.56, Ga50 2.57"}, "loewdin_charges_e": {"Se57": 0.01, "mean of all atoms": 0.03}, "gap_eV": {"r²SCAN+rVV10": 0.0, "HSE06-D3(BJ)": 0.0}, "dipole_e_Å": -0.99, "positions_Å": "Ga50 5.66 2.70 16.93; Ga51 2.70 5.66 16.93; Se57 4.18 4.19 15.45; Ga65 2.72 2.70 14.01; Ga68 5.65 5.67 14.01"}]}, "notes_on_the_results": {"doubts": ["In the deep reference the dopant's carrier is spread out, while with the dopant in some shallower sites it's trapped on one other atom. Those values include that trapping, which a hybrid tends to favour.", "In the state “Se in the second atomic layer (a fourfold site next to two anions)”, As4–Se10 has opened to 3.13 Å, so the dopant doesn't have all of that site's bonds.", "In the state “Se in the second atomic layer (a threefold site next to one anion)”, As1–Se7 has opened to 3.08 Å, so the dopant doesn't have all of that site's bonds."]}, "run_times": ["r²SCAN+rVV10 relaxation in our DFT code, with the learned potential PET-MAD choosing the steps, 34 runs (122 atoms): 279 to 1,203 s each on 32 vCPUs (AMD EPYC, Intel Xeon).", "r²SCAN+rVV10 single point in our DFT code, with a search for lower electronic states, 34 runs (122 atoms): 195 to 589 s each on 32 vCPUs (AMD EPYC, Intel Xeon).", "rev-vdW-DF2 single point in our DFT code, with a search for lower electronic states, 6 runs (122 atoms): 136 to 606 s each on 32 vCPUs (AMD EPYC, Intel Xeon).", "RPBE single point in our DFT code, with a search for lower electronic states, 6 runs (122 atoms): 134 to 219 s each on 32 vCPUs (AMD EPYC).", "HSE06-D3(BJ) single point in our DFT code, with a search for lower electronic states, 6 runs (122 atoms): 41 to 48 s each on one H100."]}